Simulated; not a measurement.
{"formula": "Cu2CdGeTe4", "space_group": "I-42m", "property": "point defect", "of": {"defect": "Cu on Ge's site"}, "method": {"name": "HSE06 supercell at one k-point, with the atoms held where r²SCAN+rVV10 left them after a search in PBEsol, and corrected for its size", "program": "VASP 6.6.1, with our DFT code for the band gap and the permittivities, and pydefect 0.10.1 for the correction", "known_error": "This sort of defect wasn't checked systematically, but donors' levels deeper than 0.1 eV were 0.3 eV from measured ones on average, and anion vacancies' 0.5 eV."}, "notes": ["Each charge's spin was chosen in PBEsol, at a k-point that splits degenerate levels, so a higher one may be the true one. Only the nearest neighbours are listed, so longer bonds may be left out.", "The remaining notes are on the crystal's structure and ground state.", "r²SCAN+rVV10 puts Cu's and Ag's filled d levels too high, so such a compound's gap is typically 0.6 to 1.1 eV too narrow, and can close.", "With spin–orbit coupling a gap in r²SCAN+rVV10 is usually too narrow, so it needn't be nearer the real one than the gap without."], "caution": "Some of these results are doubtful; see the notes after them.", "values": {"host_band_gap_eV": 0.68}, "structure": {"cell": {"a": 6.151, "c": 11.914}, "sites": [["Cu", "4d", 0, 0.5, 0.25], ["Cd", "2a", 0, 0, 0], ["Ge", "2b", 0, 0, 0.5], ["Te", "8i", 0.2359, 0.2359, 0.3623]], "relaxed_in": "r²SCAN+rVV10", "starting_structure": "a calculated one from the Materials Project"}, "ground_state": {"method": "r²SCAN+rVV10", "program": "our DFT code", "energy_above_hull_meV_per_atom": 13, "magnetic_order": "none"}, "notes_on_the_results": {"notes": ["Charges from +1 to −3 were calculated, in a supercell of 48 atoms whose images lie 11.4 Å apart. There, at one mean-value k-point, away from Γ, VASP relaxed 14 defect structures with PBEsol, and then, with r²SCAN+rVV10, the best at each charge that the defect held. A relaxation stops, often at its first step in the second functional, once it is predicted to gain under 4 meV more in the first or 8 meV in the second, and that gain is counted. One that runs out of steps may have up to 50 meV left. The size correction (after Kumagai and Oba) uses a static permittivity of 13.0 to 13.9 by axis, from our DFT code's perturbation theory with r²SCAN. That functional gives this crystal a direct gap of only 0.22 eV, so the permittivity is a rough one, from a coarse k-mesh that avoids the points of high symmetry.", "VASP then ran HSE06 on six of the defect's structures and on the perfect cell, with the atoms held. Those are the states that were stable in r²SCAN or might become so, and the hybrid hasn't tested any other charge. The valence-band top is the perfect cell's highest level, moved by r²SCAN's step from its k-point to the true top, and the gap of 0.7 eV is HSE06's by our DFT code. Spin–orbit coupling is left out, and may narrow that gap by up to a few tenths of an eV.", "A carrier is widely spread in the hybrid. In so small a cell its exchange with itself and the size correction then make its level too deep, so that isn't settled.", "A charge of +1 isn't counted, since its last carriers are probably the band's own, which only so small a cell holds near the defect.", "As the Fermi level rises through the gap, the defect's charge seems to go from +1 to −1, then −2. (+1/−1) isn't settled, and came out 0.13 eV above the valence-band top and 0.55 eV below the conduction-band bottom. It takes more than one electron at once, but there the charge 0 lies 0.05 eV higher, so near that a negative U isn't shown. (−1/−2) lies 0.55 eV above the valence-band top and 0.13 eV below the conduction-band bottom.", "Counting from the valence-band top, the study from r²SCAN+rVV10's energies, in the same gap, has (0/−1) not settled; (−1/−2) not settled. Not all of that study's levels are settled.", "At a charge of −2, with one unpaired electron and 43% of the atoms' spin on one Cu and two Te, it has 4 Te at 2.54 Å, where Ge had 4 Te at 2.63 Å. At a charge of −1, with two unpaired electrons and 47% of the atoms' spin on one Cu and four Te, it has 4 Te at 2.52 to 2.55 Å, where Ge had 4 Te at 2.63 Å. At a charge of +1, it has 4 Te at 2.51 to 2.56 Å, where Ge had 4 Te at 2.63 Å.", "At a charge of +1 a carrier has a wide orbital, which in so small a cell gains up to 0.10 eV too much by exchange with itself, so it may be bound that much less.", "Where Cu has a partly filled d or f shell, its levels are less sure, since its structures and spins are r²SCAN's, and a hybrid too can misplace such a shell. That near the conduction-band bottom, and at so high a charge, (−1/−2) may not lie in the gap at all, given the error of the correction for the cell's size.", "These further numbers aren't settled. Another state at a charge of −1 isn't counted, since a carrier has a wide orbital, which in so small a cell gains too much by exchange with itself. If it is counted, then by HSE06's own states, at +1, 0, −1, −2 and −3, (+1/−1) lies 0.12 eV above the valence-band top, and (−1/−2) lies 0.11 eV below the conduction-band bottom. The energy of so spread a hole depends on the cell. At its one k-point, the perfect crystal's highest filled level lies 0.14 eV below the valence-band top, and the hole gains up to 0.10 eV by exchange with itself.", "The closed shell at a charge of −3 didn't come out stable, but may be, since in r²SCAN the size correction and the valence-band top's move to HSE06's come to over two thirds of its level's height."]}, "run_times": {"this_property": ["Our DFT code, r²SCAN single point, 2 runs (8 atoms): 18 s (75 k-points) and 19 s (200 k-points) on 4 vCPUs (Intel Xeon).", "Our DFT code, r²SCAN single point with band energies, 5 runs (8 atoms): from 10 s (5×5×5 k-mesh, bands at 7 k-points) to 24 s (75 k-points, bands at 4 k-points) on 4 vCPUs, summing to 88 s.", "Our DFT code, HSE06 single point with band energies, 2 runs (8 atoms, 75 k-points): 49 s (bands at 3 k-points) and 61 s (bands at 1 k-point) on 16 vCPUs.", "Our DFT code, HSE06 single point (8 atoms, 75 k-points): 29 s on 16 vCPUs (AMD EPYC).", "Our DFT code, r²SCAN DFPT permittivity and Born charges with their ground state (8 atoms, 32 k-points): 5.6 min on 4 vCPUs (AMD EPYC 9R45).", "Our DFT code, r²SCAN DFPT Γ-point phonons with their ground state (8 atoms, 32 k-points): 66 min on 4 vCPUs (AMD EPYC 7R43).", "pydefect, finite-size charge corrections, 20 runs: 2 to 3 s each on 4 vCPUs, summing to 46 s.", "Its runs, timed or not, include those on the perfect crystal, and the semilocal search for the defect's structures."]}}